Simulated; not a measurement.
{"formula": "Sc3IrIn2Al3", "space_group": "P-62m", "property": "plasma frequency and Fermi velocity", "method": {"name": "r²SCAN", "program": "The DFT code and BoltzTraP2 26.3.1", "known_error": "In our tests on 28 metals, its plasma frequencies missed the measured ones by 13% in the median and were mostly too high, most of all in the magnets Fe and FeSn, at 1.7 and 2.6 times the measured."}, "notes": ["BoltzTraP2 interpolated the bands from 252 irreducible k-points. The sums over the Fermi surface are at 300 K, without spin–orbit coupling. The plasma frequency is Drude's, unscreened. All electrons are taken to have one mean free path λ, which isn't calculated. Correlations that make electrons heavier are left out."], "structure": {"cell": {"a": 6.939, "c": 4.206}, "sites": [["Sc", "3f", 0.3971, 0, 0], ["Ir", "1a", 0, 0, 0], ["In", "2d", "1/3", "2/3", 0.5], ["Al", "3g", 0.7741, 0, 0.5]], "relaxed_in": "r²SCAN", "starting_structure": "a calculated one from the Alexandria database"}, "values": {"plasma_frequency_eV": 3.18, "rms_fermi_velocity_1e5_m_per_s": 5.04, "resistivity_times_mean_free_path_1e-16_ohm_m2": 25.2, "lowest_plasma_frequency_eV": 3.14, "highest_plasma_frequency_eV": 3.2, "resistivity_times_mean_free_path_along_best_axis_1e-16_ohm_m2": 24.4, "resistivity_times_mean_free_path_along_worst_axis_1e-16_ohm_m2": 25.6}, "ground_state": {"method": "r²SCAN", "program": "dft", "energy_above_hull_meV_per_atom": 31, "magnetic_order": "none"}, "notes_on_the_results": {"notes": ["The plasma frequency is 3.20 eV in the ab plane and 3.14 along c, with a root mean square of 3.18. On their own k-mesh, these sums have 0.30 states per eV and atom at the Fermi level.", "The resistivity times λ is 25.6 × 10⁻¹⁶ Ω m² in the ab plane and 24.4 along c, with a harmonic mean of 25.2."]}, "run_times": {"this_property": ["r²SCAN single point with band energies (9 atoms, 360 k-points, bands at 48 k-points): 16 s on 4 vCPUs (AMD EPYC).", "r²SCAN single point with band energies, 4 runs (9 atoms, 360 k-points): from 9 s (bands at 252 k-points) to 18 s (bands at 320 k-points) on 16 vCPUs (AMD EPYC), summing to 50 s.", "BoltzTraP2, band interpolation and Boltzmann transport, 3 runs (9 atoms, 7 bands): from 4 s (48 irreducible k-points) to 5 s (252 irreducible k-points) on 4 vCPUs (AMD EPYC), summing to 13 s.", "Together these used 15 vCPU-minutes."]}}